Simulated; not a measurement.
{"molecule": "WO2Br2", "what": "How dibromodioxotungsten ionises, takes up an electron and breaks into ions, in the gas", "formula": "Br2O2W", "about": "Each species is calculated as one molecule in vacuum, in its lowest form found. Molecules are chosen to fill series, and some have never been made.", "series": ["The ions of MO2Br2, in the gas", "The ions of WO2X2, in the gas", "The ions of WOₙBr2, in the gas", "The ions of WO2Brₙ, in the gas", "Ions by the loss of O from MO2Br2, in the gas", "Ions by the loss of O from WO2X2, in the gas", "Ions by the loss of O from WO2Brₙ, in the gas", "Ions by the loss of Br from MO2Br2, in the gas", "Ions by the loss of X from WO2X2, in the gas", "Ions by the loss of Br from WOₙBr2, in the gas"], "method": {"program": "PySCF 2.15.1, with density fitting. Our own code converges most of its orbitals, by direct minimisation, moves the atoms, and does some of its sums in a faster order.", "structures": "Relaxed in ωB97X-D3(BJ) and def2-TZVP (def2-SVP on C and H past 12 atoms), with core potentials beyond Kr, and with diffuse s and p functions for an anion. Differences of its forces gave the harmonic vibrations. Hirshfeld's charges and spins rest on spherical, spin-restricted Hartree–Fock atoms in their ground configurations, with fractional fillings.", "search": "A neutral's shapes, conformers and spins were searched with the learned potential OrbMol-v2, and then with DFT. Each ion was relaxed in its likely spins, first in def2-SVP, from the neutral's structure, from forms that the potential proposed and, with up to 8 atoms, from stretched and bent ones. It's the lowest form that any start reached, even if its bonds changed. Other isomers weren't searched for, and may lie lower.", "energies": "Differences of single points on those structures, with all electrons and scalar relativity (X2C), in x2c-TZVPPall with diffuse s, p and d functions (on H, x2c-TZVPall with a diffuse s). Each electronic state is the lowest found in ωB97X-D3(BJ), and the other methods start from it. Open shells are unrestricted, and so is a singlet where that was found to lower it. The main method is ωB97M-V, whose VV10 term is added after convergence, and B2GP-PLYP is a double hybrid. Each species has the spin that is lowest in ωB97M-V, unless all three other functionals put another lower. PBE0, and r²SCAN more so, tend to spread a hole or an extra electron too widely, which makes such ions too stable. An anion counts only if it holds its electron, in ωB97M-V and at its own structure, since the energy of one that doesn't depends on the basis.", "CCSD(T)": "On BHandHLYP's determinant of the same state, in x2c-QZVPPall with diffuse s to f functions (on H, x2c-TZVPPall with diffuse s and p). The empty orbitals are cut to the natural ones with fillings over about 10⁻⁴, and MP2 adds the rest. The valence is correlated, with the outer core of groups 1 to 12 and the filled d shell of groups 13 and 14. It isn't extrapolated to a complete basis.", "shared_terms": "Every method's value includes the same spin–orbit shift, from two-component X2C with Boettger's screening, in a split-valence basis, with 30% exact and 70% non-collinear Slater exchange, whose spin part is scaled where a transition metal's spin would otherwise change. In tests that scaling itself lowered a state by up to 0.14 eV (2% of an ionisation energy), and which states had it isn't recorded. The shift can also miss much of a degenerate level's lowering, which matters most in small radicals of heavy metals. Adiabatic values and thresholds are for 0 K, with the same unscaled zero-point energies. Vertical ones have none. An affinity is positive where the anion lies below the neutral.", "neutrals_whose_search_was_refined_in_PBE0-D3(BJ)_in_dft": ["WO2Br2", "WOBr2", "WO2Br"]}, "checks_against_measurements": ["On 24 measured vertical ionisation energies of transition metals' compounds (d⁰ and d¹⁰ halides and oxides, metallocenes and two carbonyls), ωB97M-V is off by a mean of 0.22 eV (2.3%), which passes the limit of 5% that was set beforehand, as do its trends. It had no case like this one, so this counts as unchecked.", "On 23 measured adiabatic ionisation energies of transition metals' compounds (small oxides, carbonyls, Cp compounds and three monofluorides), ωB97M-V is off by a mean of 0.22 eV (2.9%), which passes the limit of 5% that was set beforehand, as do its trends. It had no case like this one, so this counts as unchecked.", "On 36 measured adiabatic electron affinities of transition metals' compounds (mostly oxides and carbonyls, with only two halides), ωB97M-V is off by a mean of 0.20 eV (9.8%), which passes the limit of 12% that was set beforehand, as do its trends. It had no case like this one, so this counts as unchecked.", "On 14 measured vertical detachment energies (two thirds of them of metal halides' closed-shell anions), ωB97M-V is off by a mean of 0.13 eV (2.7%), but that is too few to judge. It gave no value for 1 more. Its mean signed error is -2.0%, and its largest is 0.22 eV. Its differences between related molecules are 17% off, and 5 of the 5 that are clearly not zero have the right sign. The other methods' mean errors are PBE0-D3(BJ) 11.1% on 14, r²SCAN-D4 15.0% on 14, B2GP-PLYP-D3(BJ) 5.4% on 14, CCSD(T) 1.2% on 14.", "On 16 measured thresholds of dissociative ionisation (of halomethanes, three hydrides and three carbonyls), ωB97M-V is off by a mean of 0.25 eV (2.1%), which passes the limit of 3% that was set beforehand, as do its trends. It had no case like this one, so this counts as unchecked.", "Vertical affinities and the other thresholds have no check of their own."], "check_of_the_search": "120 of these molecules, of up to 25 atoms, were drawn at random and calculated again from other starts, with twice the search. Of 63 main-group ones, 59 kept their ionisation energies and adiabatic affinity within 0.05 eV (about 0.5% of an ionisation energy), and in 1 a value changed by over 0.2 eV or only one search found the ion. Of 57 with a transition metal, 54 kept their ionisation energies and adiabatic affinity within 0.05 eV (about 0.5% of an ionisation energy), and in none a value changed by over 0.2 eV or only one search found the ion.", "check_in_a_second_code": "Psi4 1.11 repeated ωB97M-V's single points for 56 small molecules drawn at random, from its own first guess and with no search for the electronic state. Of 99 adiabatic ionisation energies and affinities, 88 agree within 0.02 eV (about 0.2% of an ionisation energy, or 1% of an affinity), and 9 differ by over 0.1 eV. In 8 of those Psi4's total energies are the higher, as they would be if it stopped in a higher state. The median difference is 0.3 meV. ", "doubts": ["Some of these results are doubtful; see the notes after them."], "ionisation": {"vertical_ionisation_energy": {"eV": {"ωB97M-V": 11.46, "PBE0-D3(BJ)": 11.14, "r²SCAN-D4": 10.89, "B2GP-PLYP-D3(BJ)": 11.78, "CCSD(T)": 11.52}, "agreement": "They agree on its sign, and span 0.89 eV (8% of ωB97M-V's).", "of_which_eV": {"spin–orbit": -0.13}}, "adiabatic_ionisation_energy": {"eV": {"ωB97M-V": 11.29, "PBE0-D3(BJ)": 11.07, "r²SCAN-D4": 10.97, "B2GP-PLYP-D3(BJ)": 11.45, "CCSD(T)": 11.37}, "agreement": "They agree on its sign, and span 0.48 eV (4% of ωB97M-V's).", "of_which_eV": {"zero-point": -0.03, "spin–orbit": 0.0}}, "the_ion's_relaxation_from_the_neutral's_structure_in_ωB97M-V_eV": -0.27, "the_orbital_that_is_emptied_in_ωB97M-V": {"percent_on": {"O 2p": 92, "Br 4p": 7}, "rms_radius_Å": 1.7, "without_that_electron_it_is_a": "doublet"}}, "attachment": {"vertical_electron_affinity": {"eV": {"ωB97M-V": 1.9, "PBE0-D3(BJ)": 1.73, "r²SCAN-D4": 1.55, "B2GP-PLYP-D3(BJ)": 1.48, "CCSD(T)": 1.63}, "agreement": "They agree on its sign, and span 0.42 eV (22% of ωB97M-V's).", "of_which_eV": {"spin–orbit": 0.03}}, "adiabatic_electron_affinity": {"eV": {"ωB97M-V": 2.44, "PBE0-D3(BJ)": 2.25, "r²SCAN-D4": 2.11, "B2GP-PLYP-D3(BJ)": 2.08, "CCSD(T)": 2.26}, "agreement": "They agree on its sign, and span 0.36 eV (15% of ωB97M-V's).", "of_which_eV": {"zero-point": 0.03, "spin–orbit": -0.02}}, "anion's_vertical_detachment_energy": {"eV": {"ωB97M-V": 3.05, "PBE0-D3(BJ)": 2.85, "r²SCAN-D4": 2.68, "B2GP-PLYP-D3(BJ)": 2.58, "CCSD(T)": 2.75}, "agreement": "They agree on its sign, and span 0.47 eV (15% of ωB97M-V's).", "of_which_eV": {"spin–orbit": 0.01}}, "the_ion's_relaxation_from_the_neutral's_structure_in_ωB97M-V_eV": -0.56, "the_extra_electron's_orbital_in_the_relaxed_anion_in_ωB97M-V": {"percent_on": {"W 5d": 60, "Br 4p": 20, "O 2p": 10, "W 6s": 5, "beyond the free atoms' filled and partly filled shells": 4}, "rms_radius_Å": 1.8, "without_that_electron_it_is_a": "singlet"}}, "breaking": {"a_threshold_is": "The least energy that an electron has to bring, for two parts at rest in their lowest forms. An ion can appear later than that, since no barrier or rate of breaking is calculated, and attachment happens only at the molecule's resonances, which aren't calculated either. A negative threshold means that the step gives out energy. To break a bond into neutrals or an ion pair, an electron usually has to excite the molecule first, which can take several eV more than the energy given. Only the breaks that are listed were calculated, and another, such as one within a ligand or the loss of H2 or HX, may need less.", "breaks": [{"parts": [{"species": "WOBr2", "name": "dibromooxotungsten", "spins": {"WOBr2": "triplet", "WOBr2⁺": "doublet", "WOBr2⁻": "doublet"}, "in_ωB97M-V_eV": {"adiabatic ionisation energy": 8.62, "adiabatic electron affinity": 2.07}}, {"species": "O", "name": "oxygen atom", "spins": {"O": "triplet", "O⁺": "quartet", "O⁻": "doublet"}, "in_ωB97M-V_eV": {"adiabatic ionisation energy": 13.79, "adiabatic electron affinity": 1.47}}], "thresholds": [{"bond dissociation energy at 0 K": "WO2Br2 → WOBr2 + O", "eV": {"ωB97M-V": 6.81, "PBE0-D3(BJ)": 6.87, "r²SCAN-D4": 7.3, "B2GP-PLYP-D3(BJ)": 7.31, "CCSD(T)": 7.07}, "agreement": "They agree on its sign, and span 0.50 eV (7% of ωB97M-V's).", "of_which_eV": {"zero-point": -0.11, "spin–orbit": 0.01}}, {"dissociative ionisation": "e⁻ + WO2Br2 → WOBr2⁺ + O + 2 e⁻", "eV": {"ωB97M-V": 15.43, "PBE0-D3(BJ)": 15.36, "r²SCAN-D4": 15.62, "B2GP-PLYP-D3(BJ)": 15.63, "CCSD(T)": 15.54}, "agreement": "They agree on its sign, and span 0.27 eV (2% of ωB97M-V's).", "of_which_eV": {"zero-point": -0.1, "spin–orbit": 0.01}, "dissociation_energy_of_WO2Br2⁺_into_these_in_ωB97M-V_eV": 4.14}, {"dissociative ionisation": "e⁻ + WO2Br2 → WOBr2 + O⁺ + 2 e⁻", "eV": {"ωB97M-V": 20.59, "PBE0-D3(BJ)": 20.7, "r²SCAN-D4": 20.99, "B2GP-PLYP-D3(BJ)": 20.96, "CCSD(T)": 20.57}, "agreement": "They agree on its sign, and span 0.42 eV (2% of ωB97M-V's).", "of_which_eV": {"zero-point": -0.11, "spin–orbit": 0.01}, "dissociation_energy_of_WO2Br2⁺_into_these_in_ωB97M-V_eV": 9.31}, {"dissociative attachment": "e⁻ + WO2Br2 → WOBr2⁻ + O", "eV": {"ωB97M-V": 4.74, "PBE0-D3(BJ)": 4.99, "r²SCAN-D4": 5.45, "B2GP-PLYP-D3(BJ)": 5.3, "CCSD(T)": 4.97}, "agreement": "They agree on its sign, and span 0.71 eV (15% of ωB97M-V's).", "of_which_eV": {"zero-point": -0.11, "spin–orbit": 0.02}, "dissociation_energy_of_WO2Br2⁻_into_these_in_ωB97M-V_eV": 7.18}, {"dissociative attachment": "e⁻ + WO2Br2 → WOBr2 + O⁻", "eV": {"ωB97M-V": 5.34, "PBE0-D3(BJ)": 5.5, "r²SCAN-D4": 5.81, "B2GP-PLYP-D3(BJ)": 5.94, "CCSD(T)": 5.67}, "agreement": "They agree on its sign, and span 0.60 eV (11% of ωB97M-V's).", "of_which_eV": {"zero-point": -0.11, "spin–orbit": 0.01}, "dissociation_energy_of_WO2Br2⁻_into_these_in_ωB97M-V_eV": 7.78}, {"ion pair": "e⁻ + WO2Br2 → WOBr2⁺ + O⁻ + e⁻", "eV": {"ωB97M-V": 13.96, "PBE0-D3(BJ)": 13.99, "r²SCAN-D4": 14.13, "B2GP-PLYP-D3(BJ)": 14.25, "CCSD(T)": 14.15}, "agreement": "They agree on its sign, and span 0.29 eV (2% of ωB97M-V's).", "of_which_eV": {"zero-point": -0.1, "spin–orbit": 0.01}}]}, {"parts": [{"species": "WO2Br", "name": "bromodioxotungsten", "spins": {"WO2Br": "doublet", "WO2Br⁺": "singlet", "WO2Br⁻": "singlet"}, "in_ωB97M-V_eV": {"adiabatic ionisation energy": 9.45, "adiabatic electron affinity": 2.63}}, {"species": "Br", "name": "bromine atom", "spins": {"Br": "doublet", "Br⁺": "triplet", "Br⁻": "singlet"}, "in_ωB97M-V_eV": {"adiabatic ionisation energy": 11.71, "adiabatic electron affinity": 3.23}}], "thresholds": [{"bond dissociation energy at 0 K": "WO2Br2 → WO2Br + Br", "eV": {"ωB97M-V": 3.82, "PBE0-D3(BJ)": 4.0, "r²SCAN-D4": 4.11, "B2GP-PLYP-D3(BJ)": 4.16, "CCSD(T)": 3.93}, "agreement": "They agree on its sign, and span 0.34 eV (9% of ωB97M-V's).", "of_which_eV": {"zero-point": -0.05, "spin–orbit": -0.13}}, {"dissociative ionisation": "e⁻ + WO2Br2 → WO2Br⁺ + Br + 2 e⁻", "eV": {"ωB97M-V": 13.27, "PBE0-D3(BJ)": 13.32, "r²SCAN-D4": 13.38, "B2GP-PLYP-D3(BJ)": 13.26, "CCSD(T)": 13.2}, "agreement": "They agree on its sign, and span 0.18 eV (1% of ωB97M-V's).", "of_which_eV": {"zero-point": -0.03, "spin–orbit": -0.15}, "dissociation_energy_of_WO2Br2⁺_into_these_in_ωB97M-V_eV": 1.98}, {"dissociative ionisation": "e⁻ + WO2Br2 → WO2Br + Br⁺ + 2 e⁻", "eV": {"ωB97M-V": 15.53, "PBE0-D3(BJ)": 15.75, "r²SCAN-D4": 15.92, "B2GP-PLYP-D3(BJ)": 15.83, "CCSD(T)": 15.6}, "agreement": "They agree on its sign, and span 0.39 eV (3% of ωB97M-V's).", "of_which_eV": {"zero-point": -0.05, "spin–orbit": -0.18}, "dissociation_energy_of_WO2Br2⁺_into_these_in_ωB97M-V_eV": 4.24}, {"dissociative attachment": "e⁻ + WO2Br2 → WO2Br⁻ + Br", "eV": {"ωB97M-V": 1.19, "PBE0-D3(BJ)": 1.56, "r²SCAN-D4": 1.76, "B2GP-PLYP-D3(BJ)": 1.65, "CCSD(T)": 1.31}, "agreement": "They agree on its sign, and span 0.57 eV (48% of ωB97M-V's).", "of_which_eV": {"zero-point": -0.06, "spin–orbit": -0.17}, "dissociation_energy_of_WO2Br2⁻_into_these_in_ωB97M-V_eV": 3.63}, {"dissociative attachment": "e⁻ + WO2Br2 → WO2Br + Br⁻", "eV": {"ωB97M-V": 0.59, "PBE0-D3(BJ)": 0.73, "r²SCAN-D4": 0.78, "B2GP-PLYP-D3(BJ)": 0.92, "CCSD(T)": 0.67}, "agreement": "They agree on its sign, and span 0.33 eV (56% of ωB97M-V's).", "of_which_eV": {"zero-point": -0.05, "spin–orbit": 0.03}, "dissociation_energy_of_WO2Br2⁻_into_these_in_ωB97M-V_eV": 3.03}, {"ion pair": "e⁻ + WO2Br2 → WO2Br⁺ + Br⁻ + e⁻", "eV": {"ωB97M-V": 10.04, "PBE0-D3(BJ)": 10.05, "r²SCAN-D4": 10.05, "B2GP-PLYP-D3(BJ)": 10.02, "CCSD(T)": 9.94}, "agreement": "They agree on its sign, and span 0.11 eV (1% of ωB97M-V's).", "of_which_eV": {"zero-point": -0.03, "spin–orbit": 0.01}}]}], "notes": ["In ωB97M-V the lowest dissociative ionisation here is e⁻ + WO2Br2 → WO2Br⁺ + Br + 2 e⁻, at 13.27 eV. It's the lowest in the other methods too.", "In ωB97M-V the lowest dissociative attachment here is e⁻ + WO2Br2 → WO2Br + Br⁻, at 0.59 eV. It's the lowest in the other methods too."]}, "structures": [{"species": "WO2Br2", "spin": "singlet", "in_ωB97X-D3(BJ)": {"parts": [{"part": "W", "count": 1, "Hirshfeld_charge_e": 0.71}, {"part": "O", "count": 2, "distances_Å": {"W–O": 1.687}, "Hirshfeld_charge_e": -0.29}, {"part": "Br", "count": 2, "distances_Å": {"W–Br": 2.394}, "Hirshfeld_charge_e": -0.06}], "angles_degrees": {"Br–W–Br": [113], "Br–W–O": [109], "O–W–O": [107]}, "zero_point_energy_eV": 0.232, "harmonic_wavenumbers_cm⁻¹": "78 146 201 212 273 327 376 1040 1090", "atoms_Å": "W 0.000 0.000 0.000; O 1.251 -0.895 -0.693; O 0.546 1.591 0.130; Br -0.461 -0.853 2.189; Br -1.909 -0.062 -1.444"}}, {"species": "WO2Br2⁺", "spin": "doublet", "⟨S²⟩_in_ωB97M-V": 0.78, "starts_relaxed": {"by the learned potential": 22, "by DFT": 10}, "in_ωB97X-D3(BJ)": {"parts": [{"part": "W", "count": 1, "Hirshfeld_charge_e": 0.83, "Hirshfeld_spin": -0.1}, {"part": "O", "count": 1, "distances_Å": {"W–O": 1.671}, "Hirshfeld_charge_e": -0.13, "Hirshfeld_spin": 0.25}, {"part": "O", "count": 1, "distances_Å": {"W–O": 1.819}, "Hirshfeld_charge_e": -0.03, "Hirshfeld_spin": 0.84}, {"part": "Br", "count": 2, "distances_Å": {"W–Br": 2.323}, "Hirshfeld_charge_e": 0.16, "Hirshfeld_spin": 0.0}], "angles_degrees": {"Br–W–Br": [113], "Br–W–O": [110, 111], "O–W–O": [101]}, "zero_point_energy_eV": 0.198, "harmonic_wavenumbers_cm⁻¹": "85 134 177 221 227 324 364 622 1047", "atoms_Å": "W 0.000 0.000 0.000; O 1.516 -0.432 -0.555; O 0.256 1.771 0.328; Br -0.481 -1.166 1.952; Br -1.578 -0.330 -1.674"}}, {"species": "WO2Br2⁻", "spin": "doublet", "⟨S²⟩_in_ωB97M-V": 0.75, "starts_relaxed": {"by the learned potential": 22, "by DFT": 9}, "in_ωB97X-D3(BJ)": {"parts": [{"part": "W", "count": 1, "Hirshfeld_charge_e": 0.47, "Hirshfeld_spin": 0.79}, {"part": "O", "count": 2, "distances_Å": {"W–O": 1.723}, "Hirshfeld_charge_e": -0.42, "Hirshfeld_spin": 0.02}, {"part": "Br", "count": 2, "distances_Å": {"W–Br": 2.506}, "Hirshfeld_charge_e": -0.31, "Hirshfeld_spin": 0.09}], "angles_degrees": {"Br–W–Br": [92], "Br–W–O": [112], "O–W–O": [114]}, "zero_point_energy_eV": 0.204, "harmonic_wavenumbers_cm⁻¹": "82 122 147 160 224 255 336 950 1018", "atoms_Å": "W 0.000 0.000 0.000; O 1.319 -0.914 -0.627; O 0.338 1.677 0.204; Br -0.967 -1.030 2.069; Br -2.121 -0.392 -1.276"}}], "notes_on_the_results": {"doubts": ["CCSD(T) is unsure, since its triples move it by 0.73 eV for e⁻ + WO2Br2 → WOBr2 + O⁺ + 2 e⁻ (and over 0.6 eV for 1 more threshold).", "The singlet of WOBr2 lies too close to its triplet to be sure of its spin.", "In the reference determinant of B2GP-PLYP-D3(BJ), WO2Br2⁺ at the neutral's structure is a mixture of spins (⟨S²⟩ is 0.92, against 0.75 for a pure doublet), which makes B2GP-PLYP-D3(BJ) less sure."]}, "run_times": ["ωB97X-D3(BJ) relaxations of a neutral species, with its vibrations, and its single points in four functionals and with spin–orbit coupling, and its ions at that structure, its Hartree–Fock orbitals and its dipole in small fields, in PySCF, 2 runs (4 to 5 atoms): 735 to 815 s each on 8 vCPUs (AMD EPYC).", "CCSD(T) in a quadruple-zeta basis, in PySCF, 18 runs (4 to 5 atoms): 108 to 1,201 s each on 16 vCPUs (AMD EPYC, Intel Xeon).", "search over the ions' shapes, conformers and spins, with the learned potential OrbMol-v2, 3 runs (4 to 5 atoms): 22 to 29 s each on 4 vCPUs (AMD EPYC).", "ωB97X-D3(BJ) relaxations of a cation, with its vibrations, and its single points in four functionals and with spin–orbit coupling, in PySCF, 2 runs (4 to 5 atoms): 776 to 1,707 s each on 8 vCPUs (AMD EPYC).", "ωB97X-D3(BJ) relaxations of an anion, with its vibrations, and its single points in four functionals and with spin–orbit coupling, in PySCF, 2 runs (4 to 5 atoms): 741 to 1,510 s each on 8 vCPUs (AMD EPYC).", "ωB97X-D3(BJ) relaxations of a neutral species, with its vibrations, and its single points in four functionals and with spin–orbit coupling, and its ions at that structure, its Hartree–Fock orbitals and its dipole in small fields, in PySCF, 3 runs (1 to 4 atoms): 18 to 802 s each on 4 vCPUs (AMD EPYC).", "CCSD(T) in a quadruple-zeta basis, in PySCF, 6 runs (1 atoms): 5 to 16 s each on 4 vCPUs (AMD EPYC).", "ωB97X-D3(BJ) relaxations of a cation, with its vibrations, and its single points in four functionals and with spin–orbit coupling, in PySCF, 3 runs (1 to 4 atoms): 7 to 549 s each on 4 vCPUs (AMD EPYC).", "ωB97X-D3(BJ) relaxations of an anion, with its vibrations, and its single points in four functionals and with spin–orbit coupling, in PySCF, 3 runs (1 to 4 atoms): 10 to 866 s each on 4 vCPUs (AMD EPYC)."]}